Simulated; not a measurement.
{"property": "binding energies and charge levels of a defect pair", "host": "silicon", "formula": "Si", "space_group": "Fd-3m", "defect": "In on a site of Si next to Te on a site of Si", "symbol": "In_Si–Te_Si", "method": "The defects' values and the gaps are calculated by DFT, and not measured. The main ones are the hybrid HSE06's, with r²SCAN's beside them where those were obtained. The program is the DFT code, a plane-wave PAW code, at 420 eV, with one mean-value k-point in each supercell. In every functional the cell is held at r²SCAN's lattice, and the host's sites and the distances between them are r²SCAN's. At each charge r²SCAN relaxed many starts in the small cell (sites, bonds made or broken, spins and random moves), and the best of those in the main cell. HSE06 then relaxed the best few at the charges that might be stable, with further starts where a carrier might settle on one atom. In the main cell the lowest states' energies add r²SCAN's change from that k-point to a 2×2×2 mesh. Charged cells have Kumagai and Oba's correction (Phys. Rev. B 89, 195205), by our own code, with the static permittivity. Band edges are the perfect crystal's in the same functional, a hybrid's from a coarse mesh plus r²SCAN's change to a fine one, and they aren't shifted to the measured gap. As a check of the size, r²SCAN's lowest structures were relaxed again in the large cell. There is no spin–orbit coupling, dispersion term or vibrational energy. Each run's spin is collinear and fixed. Open shells with no net spin were tried only on dangling bonds in a covalent crystal, or where some moments had turned over by themselves. Holes on separate anions were mostly tried only with parallel spins, so their net spin is undecided.", "known_error": "Against 60 measured levels of pairs, most of them in Si and none a deep one in an oxide, this method's HSE06 missed by 0.09 eV on average and by at most 0.42, so close levels or spins may be in the wrong order, and 14 of the 60 came out metastable or at or beyond a band's edge. Against 18 measured binding energies HSE06 missed by 0.21 eV on average and by at most 0.74, nearly always binding too strongly. Other functionals' values weren't checked against measurements. Levels in wide-gap oxides and nitrides are probably less sure, since they move with the share of exact exchange. The large cell moved about 95% of r²SCAN's levels and bindings by 0.09 eV or less, though it tends to move a layered host's further. Searching 61 defects again, with three times the random moves, found a lower state in HSE06 for 5 of them, by 0.2 to 0.5 eV, and at 7 of 183 stable charges.", "definitions": "The two parts are nearest neighbours of their kinds of site, and an interstitial lies beside its partner or on an atom beside it. A binding energy is the separate parts' energy less the pair's, so it's positive where they attract. At a fixed charge the parts share it in the cheapest way that their counted states allow, which may leave a hole (h⁺) or an electron (e⁻) to the crystal. At a given Fermi level each has its own stable charge, and electrons come and go at that level. A neutral defect is the lowest of its neutral state and its charged ones with their carriers given to the crystal, at the band's edge or self-trapped. Each charge has the lowest sites, shape and spin that were found for it, so a level may join states on unlike sites. Levels are thermodynamic. Stable charges, structures and unlabelled values are HSE06's. A level at or just beyond an edge is of a localised state, and may lie inside the real gap, above all where HSE06's is too narrow. Another functional's values are for the same charges, from its own valence band, and may lie outside its own gap. They're left out where no such state was obtained in it, or its lowest isn't counted. A state isn't counted if a carrier has over 30% of its weight spread on the far half of the atoms, so shallow, hydrogen-like levels are missing, and such a donor or acceptor shows as charged across the gap. Nor is one in which the host breaks down at an extreme charge, by joining its anions with more holes than the parts bring or by further atoms leaving their sites, though most that have a milder charge's shape do count, as do most pairs with v_O at +2. Such states weren't searched in full. A state's energy is its cell's less the perfect cell's, with its electrons exchanged at the valence band's top and no reservoir for its atoms. Its nearest atoms are in Å from its middle. An atom's moment is the spin in its share of the cell, which can be a neighbour's dangling bond's. A small v is a vacancy.", "notes_with_values_in_HSE06_unless_they_name_another_method": [], "band_gap_eV": {"HSE06": 1.14, "r2SCAN": 0.77}, "binding_energies": {"at_fixed_charge": [{"reaction": "In_Si(-1) + Te_Si(+2) → In_Si–Te_Si(+1)", "binding_eV": {"HSE06": 1.35, "r2SCAN": 1.32, "r2SCAN_in_the_large_cell": 1.33}}, {"reaction": "In_Si(-1) + Te_Si(+1) → In_Si–Te_Si(0)", "binding_eV": {"HSE06": 1.02}}], "by_fermi_level_in_HSE06": [{"fermi_level": "the valence band's top", "reaction": "In_Si(0) + Te_Si(+2) + e⁻ → In_Si–Te_Si(+1)", "binding_eV": {"HSE06": 1.21}}, {"fermi_level": "mid-gap", "reaction": "In_Si(-1) + Te_Si(+2) → In_Si–Te_Si(+1)", "binding_eV": {"HSE06": 1.35}}, {"fermi_level": "the conduction band's bottom", "reaction": "In_Si(-1) + Te_Si(0) → In_Si–Te_Si(0) + e⁻", "binding_eV": {"HSE06": 0.89}}], "between_neutral_defects_in_HSE06": {"binding_eV": {"HSE06": 1.89}, "with_their_carriers_in_the_crystal": []}, "further_apart_in_r2SCAN": {"charge": 1, "about": "Some pairings beyond nearest neighbours, on the nearest pair's kinds of site, each relaxed once at its spin, with no search. A negative energy means that it's bound more strongly.", "pairings": [{"sites_apart_Å": 3.85, "energy_above_the_nearest_pair_eV": {"r2SCAN": 0.74}}, {"sites_apart_Å": 4.52, "energy_above_the_nearest_pair_eV": {"r2SCAN": 0.78}}, {"sites_apart_Å": 5.45, "energy_above_the_nearest_pair_eV": {"r2SCAN": 0.89}}]}}, "stable_charges_in_HSE06": [1, 0], "charge_transition_levels": [{"transition": "(+1/0)", "above_valence_band_eV": {"HSE06": 1.06}, "below_conduction_band_in_HSE06_eV": 0.08}], "parts_alone": {"In_Si": {"stable_charges_in_HSE06": [0, -1], "charge_transition_levels": [{"transition": "(0/-1)", "above_valence_band_eV": {"HSE06": 0.14}, "below_conduction_band_in_HSE06_eV": 1.01}]}, "Te_Si": {"stable_charges_in_HSE06": [2, 1, 0], "charge_transition_levels": [{"transition": "(+2/+1)", "above_valence_band_eV": {"HSE06": 0.74, "r2SCAN": 0.4, "r2SCAN_in_the_large_cell": 0.4}, "below_conduction_band_in_HSE06_eV": 0.41}, {"transition": "(+1/0)", "above_valence_band_eV": {"HSE06": 1.01, "r2SCAN": 0.68, "r2SCAN_in_the_large_cell": 0.66}, "below_conduction_band_in_HSE06_eV": 0.13}]}}, "states": [{"method": "HSE06, with r²SCAN's change to the finer mesh in its energy", "charge": 1, "stable_for_fermi_levels_eV": [0.0, 1.06], "net_spin_μB": 0, "structure": "One In lies 0.37 Å from a 4-fold site of Si, with 3 Si at 2.49 to 2.50 Å and 1 Te at 2.85 Å. One Te lies on a 4-fold site of Si, with 3 Si at 2.58 Å and 1 In at 2.85 Å. Those two atoms are 2.85 Å apart.", "energy_eV": {"HSE06": -11312.239}, "of_which_Kumagai_Oba_correction_eV": 0.194, "nearest_atoms": ["In -0.82 0.82 0.82", "Te 0.82 -0.82 -0.82", "Si -2.10 2.10 -0.90", "Si 0.90 2.10 2.10", "Si -2.10 -0.90 2.10", "Si -0.74 -2.27 -2.27", "Si 2.27 -2.27 0.74", "Si 2.28 0.74 -2.28"]}, {"method": "HSE06, with r²SCAN's change to the finer mesh in its energy", "charge": 0, "stable_for_fermi_levels_eV": [1.06, 1.14], "net_spin_μB": 1, "structure": "One Te lies on a 4-fold site of Si, with 3 Si at 2.59 to 2.61 Å and 1 In at 2.84 Å. One In lies 0.32 Å from a 4-fold site of Si, with 3 Si at 2.49 to 2.50 Å and 1 Te at 2.84 Å. Those two atoms are 2.84 Å apart. No atom near it has a moment of 0.1 μB.", "energy_eV": {"HSE06": -11311.176}, "of_which_Kumagai_Oba_correction_eV": 0, "nearest_atoms": ["Te -0.82 0.82 0.82", "In 0.82 -0.82 -0.82", "Si 2.12 -2.12 0.87", "Si -0.87 -2.12 -2.12", "Si 2.12 0.87 -2.12", "Si -2.26 -0.79 2.25", "Si 0.80 2.25 2.28", "Si -2.28 2.25 -0.81"]}], "search": {"charges_tried": [-3, -2, -1, 0, 1, 2, 3], "r2SCAN_relaxations_in_the_small_cell": 248, "r2SCAN_relaxations_in_the_main_cell": 7, "HSE06_relaxations": 3}, "host_crystal": {"lattice": "relaxed in r²SCAN", "primitive_cell_Å": ["0.0000 2.7221 -2.7221", "-2.7221 -2.7221 0.0000", "0.0000 2.7221 2.7221"], "atoms_Å": ["Si -2.0415 0.6805 -2.0416", "Si -0.6805 2.0416 2.0416"], "static_permittivity_in_r2SCAN_xx_yy_zz": [11.7, 11.7, 11.7], "supercells": {"small": {"atoms": 64, "nearest_image_Å": 10.9}, "main": {"atoms": 216, "nearest_image_Å": 16.3, "matrix": [[-3, -6, -3], [-3, 0, 3], [-3, 0, -3]], "k_point": [0.23, -0.23, -0.25]}, "large": {"atoms": 512, "nearest_image_Å": 21.8}}}, "run_times": ["search of many r²SCAN relaxations, four at a time, in the small cell, 11 runs (64 atoms): 309 to 953 s each on 16 vCPUs (AMD EPYC, Intel Xeon).", "r²SCAN relaxation, in the main cell, 11 runs: 70 to 246 s each on 8 vCPUs (AMD EPYC).", "HSE06 band edges, in the primitive cell (2 atoms): 7 s on 32 vCPUs (AMD EPYC).", "r²SCAN band edges, in the primitive cell, 2 runs (2 atoms): 6 to 14 s each on 32 vCPUs (AMD EPYC).", "HSE06 relaxation, in the main cell, 4 runs: 7 to 17 s each on one H100.", "r²SCAN single point, in the main cell on 2×2×2 k-points, 10 runs: 87 to 307 s each on 16 vCPUs (AMD EPYC).", "r²SCAN single point, in the main cell, 3 runs: 73 to 156 s each on 8 vCPUs (AMD EPYC).", "r²SCAN relaxation, in the large cell: 113 s on 32 vCPUs (AMD EPYC).", "r²SCAN relaxation, in the large cell, 3 runs: 10 to 21 s each on one H100."]}